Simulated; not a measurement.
{"formula": "CsHgNbCl6", "space_group": "P312", "property": "electric field gradients and quadrupole couplings", "method": {"name": "r²SCAN+rVV10", "program": "dft", "known_error": "These runs use's own PAW data, which differ from the ground state's."}, "notes": ["The gradients are for atoms at rest. Vzz is the tensor's principal value of largest size. A coupling is the size of eQVzz/h, for the isotope's tabulated quadrupole moment Q (Stone, IAEA, INDC(NDS)-0833, 2021).", "Spin–orbit coupling is left out, which can move the gradients at and beside Hg. In our tests it moved some heavy elements' by next to nothing, and Bi's in Bi₂Se₃ by over half.", "We haven't compared a gradient at Hg with measurement, so the known error doesn't cover it.", "The remaining notes are on the crystal's structure and ground state.", "The gap of a halide in r²SCAN+rVV10 is typically 25 to 35% too narrow, by our tests."], "structure": {"cell": {"a": 7.849, "c": 5.963}, "sites": [["Cs", "1a", 0, 0, 0], ["Hg", "1d", "1/3", "2/3", 0.5], ["Nb", "1f", "2/3", "1/3", 0.5], ["Cl", "6l", 0.4198, 0.0849, 0.7276]], "relaxed_in": "r²SCAN+rVV10", "starting_structure": "a calculated one from the Alexandria database"}, "values": {"sites": {"Cs": {"Vzz_1e21_V_per_m2": 3.3, "asymmetry": 0.0, "isotope": "133Cs", "quadrupole_coupling_size_MHz": 0.273, "highest_NQR_line_MHz": 0.059}, "Hg": {"Vzz_1e21_V_per_m2": 3.38, "asymmetry": 0.0, "Vzz_axis": "along c", "isotope": "201Hg", "quadrupole_coupling_size_MHz": 31.6, "highest_NQR_line_MHz": 15.8}, "Nb": {"Vzz_1e21_V_per_m2": 0.137, "asymmetry": 0.0, "isotope": "93Nb", "quadrupole_coupling_size_MHz": 1.06, "highest_NQR_line_MHz": 0.176}, "Cl": {"Vzz_1e21_V_per_m2": 7.45, "asymmetry": 0.43, "isotope": "35Cl", "quadrupole_coupling_size_MHz": 14.7, "highest_NQR_line_MHz": 7.58}}}, "ground_state": {"method": "r²SCAN+rVV10", "program": "dft", "energy_above_hull_meV_per_atom": 124, "magnetic_order": "none"}, "run_times": {"this_property": ["r²SCAN+rVV10 single point with electric field gradients (9 atoms, 175 k-points): 16 s on 4 vCPUs (Intel Xeon)."]}}